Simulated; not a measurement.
{"formula": "CeFeSi", "space_group": "P4/nmm", "property": "magnetocrystalline anisotropy and orbital moments", "method": {"name": "r²SCAN with spin–orbit coupling, by second variation with a local stand-in for r²SCAN's exchange–correlation kernel in the spins' response", "program": "dft", "known_error": "Our tests hardly cover such a crystal, and so don't give its error."}, "notes": ["None of the figures below is given as a value, since its Ce has a 4f moment, which semilocal functionals spread into a band, so that in our tests on CeRh₃B₂ and CePd₂Al₃, of three such metals, PBE's easy direction was wrong.", "The finest k-mesh has 1,344 points, with 129 empty bands and a smearing of 0.1 eV.", "In the calculated order, Fe spins are opposed in all of the Fe–Fe pairs at 2.90 Å and in none at 4.11 Å. In the calculated order, Ce spins are parallel out to 4.11 Å, and opposed in all of the Ce–Ce pairs at 5.13 Å and in none at 5.81 Å. The real crystal's pattern can be another.", "The remaining notes are on the crystal's structure and ground state.", "A real form can lie above another if it is made at high pressure or temperature. DFT can also misrank two forms, as r²SCAN puts rutile above anatase, and hcp Co above bcc.", "r²SCAN leaves the 4f electron of trivalent Ce at the Fermi level, which can make an insulator a metal. A partly filled 4f shell has several states in r²SCAN, and a calculation can end in one that is up to 0.1 eV per atom above the lowest. r²SCAN puts the magnetic metals Cr, Fe and Co too low in energy beside many of their compounds, so one that has been made can seem unstable, most of all where that element is among its competing phases.", "r²SCAN can give a metal moments that are too large, or that the real one lacks, and can choose the wrong order."], "caution": "The crystal's structure or ground state is in some doubt; see the notes after the results.", "structure": {"origin_choice": 2, "cell": {"a": 4.106, "c": 6.709}, "sites": [["Ce", "2c", 0.25, 0.25, 0.315], ["Fe", "2a", 0.75, 0.25, 0], ["Si", "2c", 0.25, 0.25, 0.8278]], "relaxed_in": "r²SCAN", "starting_structure": "a calculated one from the Materials Project"}, "values": {"anisotropy_constant_MJ_per_m3": null}, "ground_state": {"method": "r²SCAN", "program": "dft", "energy_above_hull_meV_per_atom": 22, "magnetic_order": "antiferromagnetic"}, "notes_on_the_results": {"notes": ["Spin–orbit coupling is added to the collinear state by second variation. In r²SCAN the spin moments within atomic spheres are Ce ±0.78, Fe ±1.48 μB. The magnetic atoms are taken to be those of Ce and Fe.", "The easiest direction comes out as c. Spins along b cost 0.166 meV per magnetic atom more, and along a, the hardest, 0.210. The barrier between the first two is K = 0.94 MJ/m³, to within about 0.04 from the k-points and their smearing. The order has less symmetry than the crystal, and these directions are for one of its domains.", "Orbital moments within atomic spheres, in second variation, with the spins along c and then along b, and positive where parallel to the atom's spin: Ce −0.193 and −0.172; Fe 0.028 and 0.036 μB.", "The remaining notes are on the crystal's structure and ground state.", "Another structure of this formula, one from Alexandria in space group C2/m, lies 10 meV per atom below the crystal.", "In its magnetic order, a distortion strains the crystal by up to 0.5% and shifts atoms by up to 0.02 Å, which is averaged out in the structure that is given."]}, "run_times": {"this_property": ["r²SCAN single point with force-theorem magnetic anisotropy, 2 runs (12 atoms, 168 k-points, spin-polarised): 50 s and 2.2 min (1,344-point k-mesh for the non-self-consistent bands) on 16 vCPUs (AMD EPYC).", "pymatgen, Ewald sums of magnetic dipoles: 1 s on 4 vCPUs (AMD EPYC).", "Together these used 49 vCPU-minutes."]}}